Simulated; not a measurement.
{"material": "amorphous Ni₅₉Zr₃₄Cu₇", "nominal_atomic_percent": {"Cu": 7.0, "Ni": 59.0, "Zr": 34.0}, "how_its_cells_were_made": "The learned potential PET-MAD-S 1.6 cooled 6 melts of about 100 atoms (starting temperature 1800 to 2000 K) at 14 to 15 K/ps, with its pressure corrected to DFT's, to 45% of their starting temperature, and then to 300 K in a few ps. VASP, in r²SCAN at one k-point, without spin, then relaxed each glass's atoms and volume at 0 K. So fast a quench leaves more disorder than a real glass has, and the composition may really crystallise or unmix.", "cell": "Number 3 of 6. One cell's values scatter about the glass's.", "atoms_in_the_cell": {"Cu": 6, "Ni": 59, "Zr": 34}, "structure": {"method": "A learned potential's quench, relaxed in r²SCAN by VASP.", "cubic_cell_side_angstrom": 11.281, "positions_angstrom": {"Cu": [[4.26, 3.19, 4.67], [2.94, 5.05, 5.76], [10.95, 5.64, 2.9], [1.24, 0.25, 5.27], [6.07, 6.18, 8.49], [11.06, 0.77, 7.38]], "Ni": [[0.85, 6.54, 6.8], [10.32, 4.4, 10.16], [5.99, 0.97, 4.63], [7.14, 0.68, 10.74], [3.86, 9.18, 0.92], [0.56, 7.41, 4.44], [9.57, 8.68, 5.19], [8.91, 5.48, 7.56], [3.71, 0.33, 4.76], [5.33, 8.58, 8.11], [5.16, 3.13, 10.01], [4.62, 1.58, 6.52], [0.16, 9.69, 3.79], [3.71, 5.35, 9.84], [10.44, 10.12, 8.89], [1.19, 8.66, 8.97], [7.02, 5.33, 5.86], [1.92, 4.6, 7.8], [5.3, 10.54, 9.48], [2.41, 2.57, 1.47], [6.27, 5.87, 1.63], [10.79, 6.24, 0.55], [11.15, 10.12, 1.51], [2.47, 7.38, 10.8], [7.76, 7.56, 0.42], [8.88, 2.36, 1.69], [7.18, 3.97, 8.06], [3.63, 1.42, 8.79], [2.25, 1.98, 3.83], [10.85, 2.31, 5.42], [10.13, 11.19, 5.2], [1.72, 9.66, 0.1], [7.95, 5.71, 3.54], [2.81, 7.22, 5.11], [3.62, 8.36, 3.13], [3.82, 6.63, 1.52], [10.07, 7.78, 8.12], [5.12, 6.68, 6.34], [9.81, 3.68, 3.54], [6.46, 5.03, 10.59], [2.35, 9.49, 4.89], [3.37, 9.3, 9.7], [8.57, 1.56, 4.05], [6.45, 2.96, 6.02], [6.07, 9.93, 0.38], [6.32, 10.52, 7.01], [8.46, 9.75, 0.93], [8.78, 3.75, 5.72], [0.54, 4.54, 5.33], [4.53, 1.79, 2.65], [11.06, 2.07, 9.71], [8.92, 10.14, 7.1], [9.32, 10.75, 2.9], [7.16, 7.6, 4.58], [8.98, 0.71, 8.9], [1.07, 0.87, 0.54], [1.98, 5.16, 0.63], [6.55, 2.8, 0.85], [4.95, 10.58, 2.89]], "Zr": [[1.4, 0.02, 9.49], [8.48, 1.41, 6.56], [8.57, 6.37, 9.78], [6.97, 0.53, 2.04], [10.69, 3.62, 7.68], [8.24, 3.02, 10.12], [3.52, 10.6, 7.32], [5.19, 7.47, 10.66], [6.17, 1.36, 8.47], [0.68, 6.1, 9.45], [2.25, 3.16, 9.96], [6.86, 3.37, 3.49], [3.17, 7.25, 7.86], [6.16, 8.34, 2.32], [4.65, 4.1, 7.57], [1.43, 7.67, 1.96], [11.28, 3.41, 0.9], [8.59, 4.96, 1.29], [4.94, 5.9, 3.96], [11.07, 1.3, 3.11], [9.8, 6.14, 5.34], [0.39, 9.25, 6.55], [9.82, 0.49, 0.06], [7.62, 10.29, 4.73], [2.06, 4.47, 3.26], [2.37, 10.86, 2.53], [4.3, 0.84, 0.1], [4.43, 4.13, 1.07], [10.57, 8.6, 10.87], [9.53, 8.05, 2.67], [2.12, 2.32, 6.59], [7.59, 7.86, 6.96], [4.87, 9.0, 5.21], [7.74, 9.7, 9.51]]}}, "density": {"method": "The volume that VASP's r²SCAN gave after the learned potential's quench.", "known_error": "Against 31 measured amorphous metals it was 3% high on average, and its root-mean-square error in a change was 9%.", "g_per_cm3": 8.03}, "resistivity": {"method": "Calculated by the Kubo–Greenwood formula, in r²SCAN without spin, by our plane-wave PAW DFT code, at 500 eV on a shifted 3×3×3 mesh. The formula's delta function is broadened to a half-width of 0.1 eV at 1/e of its height. The conductivity is averaged over the axes. The structure is VASP's relaxed one, with no thermal motion, so the temperature enters only by the Fermi function. Spin–orbit coupling, localisation beyond the cell, and a real sample's impurities, voids and surfaces are left out.", "known_error": "It narrowly missed our bar on 93 measured amorphous metals with under 40% of Mn, Fe and Co. It was about 10% low on average, and the root-mean-square error of the logarithm was 26% (32% among films), against 53% for one constant. By a split made afterwards, the 71 that are based on transition metals give 21% against 28%, with 83% of clearly different pairs in the right order, where our bar is 85%. All ten that measure over 300 µΩ cm came out at 0.4 to 0.7 of that. Only one of the 93 held nitrogen, and none was a boride or phosphide of an early transition metal.", "at_300_k_microohm_cm": 166.0, "at_other_broadenings_microohm_cm": {"0.05 eV": 171.0, "0.2 eV": 161.0, "0.4 eV": 164.0}, "notes_on_the_results": {"cautions": ["Among the checked alloys that were calculated at 100 to 200 µΩ cm, one constant did as well as this method (22%), so a small difference from another such alloy may not be real."]}}, "density_of_states": {"method": "Our sums over the same levels, in r²SCAN without spin, by our plane-wave PAW DFT code, each broadened by exp(−x²/s²) with s = 0.15 eV, and counting both spins.", "known_error": "It wasn't checked against measurements. A measured Sommerfeld coefficient is larger than the bare one, by the electrons' coupling to vibrations and spins.", "at_the_fermi_level_per_ev_and_atom": 0.71}, "run_times": ["r²SCAN ground state and Kubo–Greenwood sums in our DFT code (99 atoms): 265 s on 16 vCPUs (AMD EPYC)."]}